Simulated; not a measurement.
{"formula": "Y2CoNi3As4", "space_group": "P-4m2", "property": "Bader charges", "method": {"name": "r²SCAN, with Bader's analysis of the density", "program": "our DFT code", "known_error": "In our tests on over 100 crystals, our DFT code's and VASP's mean charges of an element differed by 0.01 e in the median, and by about 0.3 e at most, in perchlorates, where our DFT code's match a calculation with all the electrons."}, "notes": ["Sites are numbered by element in the order of the structure's list, and are given only where an element's atoms differ by 0.05 e or more.", "A Bader charge is not an oxidation state: in a salt it's usually smaller, and in an alloy it also counts how the atoms share the space.", "Our own script averages the atoms' charges, and gives any maximum of the density on a bond between two like atoms of a non-metal or metalloid to those atoms.", "Electrons between the atoms, as in an electride, count as an atom's unless the density has a maximum there.", "The remaining notes are on the crystal's structure and ground state.", "r²SCAN puts the magnetic metals Cr, Fe and Co too low in energy beside many of their compounds, so one that has been made can seem unstable, most of all where that element is among its competing phases.", "r²SCAN can give a metal moments that are too large, or that the real one lacks, and can choose the wrong order."], "caution": "The crystal's structure or ground state is in some doubt; see the notes after the results.", "structure": {"cell": {"a": 4.102, "c": 9.451}, "sites": [["Y", "2g", 0, 0.5, 0.2476], ["Co", "1a", 0, 0, 0], ["Ni", "1b", 0.5, 0.5, 0], ["Ni", "2g", 0, 0.5, 0.6209], ["As", "1c", 0.5, 0.5, 0.5], ["As", "1d", 0, 0, 0.5], ["As", "2g", 0, 0.5, 0.8664]], "relaxed_in": "r²SCAN", "starting_structure": "a calculated one from the Alexandria database"}, "values": {"mean_charges_e": {"Y": 1.76, "Co": -0.02, "Ni": -0.24, "As": -0.69}, "charges_of_unlike_sites_e": {"Ni1": -0.18, "Ni2": -0.27, "As1": -0.49, "As2": -0.48, "As3": -0.9}, "mean_basin_volumes_Å3": {"Y": 15.0, "Co": 13.4, "Ni": 13.2, "As": 19.0}}, "ground_state": {"method": "r²SCAN", "program": "our DFT code", "energy_above_hull_meV_per_atom": 65, "magnetic_order": "ferromagnetic", "kind_of_order_is_decided_in_this_method": false}, "notes_on_the_results": {"notes": ["The remaining notes are on the crystal's structure and ground state.", "The magnetic order is undecided, since the lowest states are too close to rank with confidence."]}, "run_times": {"this_property": ["Our DFT code, r²SCAN single point with Bader charges (10 atoms, 576 k-points, spin-polarised): 49 s on 16 vCPUs (AMD EPYC)."]}}